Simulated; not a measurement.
{"material": "amorphous Al₀.₇Sc₀.₃O₁.₂₉N₀.₁₄ on GaN", "family": "amorphous insulators on GaN and silicon carbide", "design": {"channel": "GaN", "host": "Al", "guest": "Sc", "share": 0.3, "nitrogen": 0.1}, "what": "one periodic stack of amorphous Al₀.₇Sc₀.₃O₁.₂₉N₀.₁₄ and GaN(0001), with two interfaces", "formula": "Al35Ga120Sc15H18N128O72", "method": "Quenched from the melt with the learned potential PET-MAD, and partly relaxed in r²SCAN with the channel's inner planes held. The barriers use this stack's line-up, HSE06 edges for the channel, and dielectric-dependent PBE0 edges for the vibrating glass. The channel is two mirrored halves, whose backs are capped with hydrogen and face each other across a gap.", "check_against_measurements": {"summary": "Barriers for holes were compared with 18 photoemission values from three groups, mostly of simple oxides on GaN. A change of insulator within one group's values was 0.63 eV off, against 1.03 eV for predicting no change, but among the metal oxides alone it was hardly better than predicting no change. Barriers for electrons failed the same check (1.6 eV off, no better than no change), and oxynitrides, the interface's own dipole and the other properties are unchecked.", "properties": {"barrier for holes": {"bar": "missed, with an error in a change of 0.63 eV, where 0.5 was allowed and predicting no change gives 1.03", "least_change_taken_as_resolved": "0.65 eV"}}, "failed": {"barrier for electrons": "an error in a change of 1.63 eV, against a bar of 0.50 and 1.60 for predicting no change"}}, "known_limit": "Against 12 measured cases on GaN and SiC, ten of this method's conduction edges were within about 0.8 eV, as often high as low. MgO's was about 3 eV too low, and that of an oxide of Al and Ti 1.5 eV too high. So a change in the barrier for electrons between insulators was no better than predicting none.", "caveats": ["By our own rule, a cell is partly crystallised if its cations' strongest Bragg peak is over half a perfect crystal's. Glassy ones have 0.15 to 0.4 of it, and some lie between.", "The hybrid's gaps of these glasses can miss those of real films by about 2 eV either way. Silica's is 9.9 eV against a measured 8.9 (Afanas'ev and Stesmans, 2000), and MgO's barriers on GaN are 2.3 eV for holes and 0.1 for electrons, against a measured 1.2 and 2.8 (Supardan and colleagues, 2019)."], "against_photoemission": "This very pair wasn't compared. In the check's Al₂O₃ on GaN, the insulator's conduction edge over the channel's valence edge is 0.13 eV above the median of 3 series of measurements (whose values span 0.8 eV), and the barrier for holes is within 0.1 eV of the median of 2 series of measurements (whose values span 0.8 eV). Nitrogen moves the valence edge, and this design may miss by another amount.", "quench_ps": 13.8, "partly_crystallised": false, "strongest_bragg_peak_of_the_cations": 0.252, "barriers_ev": {"electrons": 2.184, "holes": 0.633}, "r2scan_gap_at_one_k_point_ev": 1.326, "largest_force_left_ev_angstrom": 0.039, "structure_from_learned_potential": {"lattice_angstrom": [[9.567, 5.524, 0.0], [-9.567, 5.524, 0.0], [0.0, 0.0, 45.533]], "sites_fractional": [["Ga", 1.0, 0.4961, 0.6148], ["Ga", 0.1679, 0.836, 0.6171], ["Ga", 0.0038, 0.0036, 0.6153], ["Ga", 0.17, 0.3412, 0.6186], ["Ga", 0.3376, 0.6725, 0.6139], ["Ga", 0.3303, 0.1666, 0.6178], ["Ga", 0.5007, 0.502, 0.6161], ["Ga", 0.6716, 0.8333, 0.6159], ["Ga", 0.501, 0.0014, 0.6154], ["Ga", 0.6688, 0.3321, 0.6161], ["Ga", 0.8372, 0.6633, 0.6144], ["Ga", 0.832, 0.1639, 0.6164], ["N", 0.1658, 0.6689, 0.6016], ["N", 0.3346, 0.0029, 0.6024], ["N", 0.1682, 0.1729, 0.6024], ["N", 0.3363, 0.5035, 0.6018], ["N", 0.5075, 0.8377, 0.602], ["N", 0.5009, 0.3331, 0.6037], ["N", 0.6696, 0.6664, 0.6022], ["N", 0.8345, 0.9994, 0.6019], ["N", 0.6676, 0.1664, 0.6018], ["N", 0.8334, 0.4967, 0.601], ["N", 0.0009, 0.8338, 0.6024], ["N", 0.9998, 0.3287, 0.6016], ["Ga", 0.1662, 0.6673, 0.559], ["Ga", 0.3332, 0.0006, 0.5595], ["Ga", 0.1673, 0.1684, 0.5596], ["Ga", 0.3329, 0.4994, 0.5591], ["Ga", 0.5014, 0.8341, 0.5589], ["Ga", 0.4998, 0.3328, 0.5598], ["Ga", 0.6668, 0.6666, 0.5591], ["Ga", 0.8335, 0.0002, 0.5591], ["Ga", 0.6673, 0.1669, 0.559], ["Ga", 0.8334, 0.499, 0.5586], ["Ga", 0.0006, 0.8337, 0.5592], ["Ga", 0.0004, 0.3323, 0.5592], ["N", 0.0, 0.5, 0.5451], ["N", 0.1667, 0.8333, 0.5451], ["N", 0.0, 0.0, 0.5451], ["N", 0.1667, 0.3333, 0.5451], ["N", 0.3333, 0.6667, 0.5451], ["N", 0.3333, 0.1667, 0.5451], ["N", 0.5, 0.5, 0.5451], ["N", 0.6667, 0.8333, 0.5451], ["N", 0.5, 0.0, 0.5451], ["N", 0.6667, 0.3333, 0.5451], ["N", 0.8333, 0.6667, 0.5451], ["N", 0.8333, 0.1667, 0.5451], ["Ga", 0.0, 0.5, 0.5021], ["Ga", 0.1667, 0.8333, 0.5021], ["Ga", 0.0, 0.0, 0.5021], ["Ga", 0.1667, 0.3333, 0.5021], ["Ga", 0.3333, 0.6667, 0.5021], ["Ga", 0.3333, 0.1667, 0.5021], ["Ga", 0.5, 0.5, 0.5021], ["Ga", 0.6667, 0.8333, 0.5021], ["Ga", 0.5, 0.0, 0.5021], ["Ga", 0.6667, 0.3333, 0.5021], ["Ga", 0.8333, 0.6667, 0.5021], ["Ga", 0.8333, 0.1667, 0.5021], ["N", 0.1667, 0.6667, 0.4881], ["N", 0.3333, 1.0, 0.4881], ["N", 0.1667, 0.1667, 0.4881], ["N", 0.3333, 0.5, 0.4881], ["N", 0.5, 0.8333, 0.4881], ["N", 0.5, 0.3333, 0.4881], ["N", 0.6667, 0.6667, 0.4881], ["N", 0.8333, 1.0, 0.4881], ["N", 0.6667, 0.1667, 0.4881], ["N", 0.8333, 0.5, 0.4881], ["N", 0.0, 0.8333, 0.4881], ["N", 1.0, 0.3333, 0.4881], ["Ga", 0.1667, 0.6667, 0.4451], ["Ga", 0.3333, 1.0, 0.4451], ["Ga", 0.1667, 0.1667, 0.4451], ["Ga", 0.3333, 0.5, 0.4451], ["Ga", 0.5, 0.8333, 0.4451], ["Ga", 0.5, 0.3333, 0.4451], ["Ga", 0.6667, 0.6667, 0.4451], ["Ga", 0.8333, 1.0, 0.4451], ["Ga", 0.6667, 0.1667, 0.4451], ["Ga", 0.8333, 0.5, 0.4451], ["Ga", 0.0, 0.8333, 0.4451], ["Ga", 1.0, 0.3333, 0.4451], ["N", 0.0, 0.5, 0.431], ["N", 0.1667, 0.8333, 0.431], ["N", 0.0, 0.0, 0.431], ["N", 0.1667, 0.3333, 0.431], ["N", 0.3333, 0.6667, 0.431], ["N", 0.3333, 0.1667, 0.431], ["N", 0.5, 0.5, 0.431], ["N", 0.6667, 0.8333, 0.431], ["N", 0.5, 0.0, 0.431], ["N", 0.6667, 0.3333, 0.431], ["N", 0.8333, 0.6667, 0.431], ["N", 0.8333, 0.1667, 0.431], ["Ga", 0.0, 0.5, 0.388], ["Ga", 0.1667, 0.8333, 0.388], ["Ga", 0.0, 0.0, 0.388], ["Ga", 0.1667, 0.3333, 0.388], ["Ga", 0.3333, 0.6667, 0.388], ["Ga", 0.3333, 0.1667, 0.388], ["Ga", 0.5, 0.5, 0.388], ["Ga", 0.6667, 0.8333, 0.388], ["Ga", 0.5, 0.0, 0.388], ["Ga", 0.6667, 0.3333, 0.388], ["Ga", 0.8333, 0.6667, 0.388], ["Ga", 0.8333, 0.1667, 0.388], ["N", 0.1667, 0.6667, 0.374], ["N", 0.3333, 1.0, 0.374], ["N", 0.1667, 0.1667, 0.374], ["N", 0.3333, 0.5, 0.374], ["N", 0.5, 0.8333, 0.374], ["N", 0.5, 0.3333, 0.374], ["N", 0.6667, 0.6667, 0.374], ["N", 0.8333, 1.0, 0.374], ["N", 0.6667, 0.1667, 0.374], ["N", 0.8333, 0.5, 0.374], ["N", 0.0, 0.8333, 0.374], ["N", 1.0, 0.3333, 0.374], ["H", 0.3333, 1.0, 0.3516], ["H", 0.1667, 0.1667, 0.3516], ["H", 0.3333, 0.5, 0.3516], ["H", 0.5, 0.8333, 0.3516], ["H", 0.6667, 0.6667, 0.3516], ["H", 0.6667, 0.1667, 0.3516], ["H", 0.8333, 0.5, 0.3516], ["H", 0.0, 0.8333, 0.3516], ["H", 1.0, 0.3333, 0.3516], ["Ga", 0.9996, 0.5033, 0.001], ["Ga", 0.1708, 0.836, 0.0028], ["Ga", 0.0014, 0.0019, 0.0006], ["Ga", 0.1638, 0.3318, 0.9984], ["Ga", 0.3329, 0.6639, 0.9998], ["Ga", 0.3312, 0.1675, 0.0012], ["Ga", 0.5009, 0.5038, 0.9993], ["Ga", 0.674, 0.8372, 0.9976], ["Ga", 0.5031, 0.0072, 0.9996], ["Ga", 0.6673, 0.3366, 0.0017], ["Ga", 0.832, 0.6656, 0.0027], ["Ga", 0.8303, 0.1695, 0.9984], ["N", 0.1687, 0.6669, 0.0147], ["N", 0.3365, 0.0042, 0.0152], ["N", 0.1661, 0.169, 0.0146], ["N", 0.3309, 0.4973, 0.0135], ["N", 0.5025, 0.8354, 0.0108], ["N", 0.4984, 0.336, 0.0133], ["N", 0.665, 0.6701, 0.0145], ["N", 0.8342, 0.003, 0.0138], ["N", 0.6667, 0.169, 0.015], ["N", 0.8346, 0.5002, 0.016], ["N", 0.0019, 0.8352, 0.014], ["N", 0.9998, 0.3353, 0.0129], ["Ga", 0.167, 0.6661, 0.0575], ["Ga", 0.3345, 0.001, 0.0576], ["Ga", 0.1665, 0.1673, 0.0572], ["Ga", 0.3327, 0.499, 0.0566], ["Ga", 0.501, 0.8338, 0.0559], ["Ga", 0.4999, 0.3341, 0.0569], ["Ga", 0.6658, 0.6674, 0.0571], ["Ga", 0.833, 0.0003, 0.0566], ["Ga", 0.6671, 0.1667, 0.0572], ["Ga", 0.8338, 0.4997, 0.0581], ["Ga", 0.0003, 0.8341, 0.0573], ["Ga", 0.9999, 0.3331, 0.0564], ["N", 0.0, 0.5, 0.0711], ["N", 0.1667, 0.8333, 0.0711], ["N", 0.0, 0.0, 0.0711], ["N", 0.1667, 0.3333, 0.0711], ["N", 0.3333, 0.6667, 0.0711], ["N", 0.3333, 0.1667, 0.0711], ["N", 0.5, 0.5, 0.0711], ["N", 0.6667, 0.8333, 0.0711], ["N", 0.5, 0.0, 0.0711], ["N", 0.6667, 0.3333, 0.0711], ["N", 0.8333, 0.6667, 0.0711], ["N", 0.8333, 0.1667, 0.0711], ["Ga", 0.0, 0.5, 0.1141], ["Ga", 0.1667, 0.8333, 0.1141], ["Ga", 0.0, 0.0, 0.1141], ["Ga", 0.1667, 0.3333, 0.1141], ["Ga", 0.3333, 0.6667, 0.1141], ["Ga", 0.3333, 0.1667, 0.1141], ["Ga", 0.5, 0.5, 0.1141], ["Ga", 0.6667, 0.8333, 0.1141], ["Ga", 0.5, 0.0, 0.1141], ["Ga", 0.6667, 0.3333, 0.1141], ["Ga", 0.8333, 0.6667, 0.1141], ["Ga", 0.8333, 0.1667, 0.1141], ["N", 0.1667, 0.6667, 0.1281], ["N", 0.3333, 1.0, 0.1281], ["N", 0.1667, 0.1667, 0.1281], ["N", 0.3333, 0.5, 0.1281], ["N", 0.5, 0.8333, 0.1281], ["N", 0.5, 0.3333, 0.1281], ["N", 0.6667, 0.6667, 0.1281], ["N", 0.8333, 1.0, 0.1281], ["N", 0.6667, 0.1667, 0.1281], ["N", 0.8333, 0.5, 0.1281], ["N", 0.0, 0.8333, 0.1281], ["N", 1.0, 0.3333, 0.1281], ["Ga", 0.1667, 0.6667, 0.1711], ["Ga", 0.3333, 1.0, 0.1711], ["Ga", 0.1667, 0.1667, 0.1711], ["Ga", 0.3333, 0.5, 0.1711], ["Ga", 0.5, 0.8333, 0.1711], ["Ga", 0.5, 0.3333, 0.1711], ["Ga", 0.6667, 0.6667, 0.1711], ["Ga", 0.8333, 1.0, 0.1711], ["Ga", 0.6667, 0.1667, 0.1711], ["Ga", 0.8333, 0.5, 0.1711], ["Ga", 0.0, 0.8333, 0.1711], ["Ga", 1.0, 0.3333, 0.1711], ["N", 0.0, 0.5, 0.1852], ["N", 0.1667, 0.8333, 0.1852], ["N", 0.0, 0.0, 0.1852], ["N", 0.1667, 0.3333, 0.1852], ["N", 0.3333, 0.6667, 0.1852], ["N", 0.3333, 0.1667, 0.1852], ["N", 0.5, 0.5, 0.1852], ["N", 0.6667, 0.8333, 0.1852], ["N", 0.5, 0.0, 0.1852], ["N", 0.6667, 0.3333, 0.1852], ["N", 0.8333, 0.6667, 0.1852], ["N", 0.8333, 0.1667, 0.1852], ["Ga", 0.0, 0.5, 0.2282], ["Ga", 0.1667, 0.8333, 0.2282], ["Ga", 0.0, 0.0, 0.2282], ["Ga", 0.1667, 0.3333, 0.2282], ["Ga", 0.3333, 0.6667, 0.2282], ["Ga", 0.3333, 0.1667, 0.2282], ["Ga", 0.5, 0.5, 0.2282], ["Ga", 0.6667, 0.8333, 0.2282], ["Ga", 0.5, 0.0, 0.2282], ["Ga", 0.6667, 0.3333, 0.2282], ["Ga", 0.8333, 0.6667, 0.2282], ["Ga", 0.8333, 0.1667, 0.2282], ["N", 0.1667, 0.6667, 0.2422], ["N", 0.3333, 1.0, 0.2422], ["N", 0.1667, 0.1667, 0.2422], ["N", 0.3333, 0.5, 0.2422], ["N", 0.5, 0.8333, 0.2422], ["N", 0.5, 0.3333, 0.2422], ["N", 0.6667, 0.6667, 0.2422], ["N", 0.8333, 1.0, 0.2422], ["N", 0.6667, 0.1667, 0.2422], ["N", 0.8333, 0.5, 0.2422], ["N", 0.0, 0.8333, 0.2422], ["N", 1.0, 0.3333, 0.2422], ["H", 0.3333, 1.0, 0.2646], ["H", 0.1667, 0.1667, 0.2646], ["H", 0.3333, 0.5, 0.2646], ["H", 0.5, 0.8333, 0.2646], ["H", 0.6667, 0.6667, 0.2646], ["H", 0.6667, 0.1667, 0.2646], ["H", 0.8333, 0.5, 0.2646], ["H", 0.0, 0.8333, 0.2646], ["H", 1.0, 0.3333, 0.2646], ["O", 0.5253, 0.7243, 0.8511], ["Al", 0.4558, 0.1648, 0.7157], ["Al", 0.845, 0.4866, 0.6714], ["O", 0.3038, 0.0001, 0.7085], ["Al", 0.8718, 0.9009, 0.7386], ["Al", 0.3338, 0.0051, 0.9459], ["O", 0.1916, 0.1912, 0.7117], ["N", 0.9323, 0.2845, 0.7636], ["O", 0.728, 0.4243, 0.8659], ["Al", 0.1635, 0.1601, 0.9421], ["Sc", 0.496, 0.1035, 0.8095], ["O", 0.7265, 0.6508, 0.8605], ["O", 0.0015, 0.8656, 0.8917], ["O", 0.7003, 0.3223, 0.6574], ["O", 0.1125, 0.243, 0.8594], ["O", 0.0313, 0.4144, 0.8862], ["O", 0.5355, 0.9517, 0.7841], ["Sc", 0.8798, 0.6534, 0.7336], ["O", 0.3009, 0.6306, 0.9586], ["Al", 0.262, 0.3172, 0.8823], ["Al", 0.1464, 0.8376, 0.8895], ["O", 0.4305, 0.4316, 0.8651], ["Al", 0.5766, 0.4167, 0.848], ["Al", 0.6618, 0.1559, 0.6725], ["O", 0.3017, 0.9878, 0.909], ["O", 0.6323, 0.476, 0.7556], ["N", 0.8221, 0.1453, 0.6597], ["Sc", 0.6849, 0.666, 0.9345], ["Sc", 0.0002, 0.0282, 0.8756], ["O", 0.6877, 0.2706, 0.795], ["Sc", 0.4327, 0.0679, 0.8747], ["O", 0.7264, 0.9324, 0.7532], ["O", 0.4827, 0.2221, 0.8444], ["N", 0.8126, 0.1584, 0.9571], ["Al", 0.8311, 0.5004, 0.9434], ["O", 0.7025, 0.6359, 0.7064], ["Al", 0.8524, 0.0228, 0.9448], ["O", 0.2808, 0.455, 0.906], ["O", 0.9441, 0.1196, 0.9129], ["O", 0.7231, 0.8501, 0.9565], ["Al", 0.6794, 0.6557, 0.6691], ["O", 0.1817, 0.872, 0.6571], ["Sc", 0.1433, 0.0052, 0.6837], ["Sc", 0.0141, 0.1961, 0.7383], ["Al", 0.703, 0.7836, 0.8478], ["O", 0.2714, 0.5964, 0.8578], ["O", 0.7102, 0.8256, 0.658], ["Al", 0.1282, 0.5927, 0.8774], ["O", 0.5203, 0.6611, 0.9106], ["O", 0.5118, 0.5225, 0.6572], ["N", 0.7325, 0.8167, 0.8083], ["O", 0.2412, 0.9218, 0.8554], ["O", 0.9991, 0.367, 0.8197], ["O", 0.5112, 0.0141, 0.6565], ["O", 0.0049, 0.8639, 0.7196], ["Sc", 0.6058, 0.6223, 0.786], ["Al", 0.307, 0.294, 0.7414], ["O", 0.8064, 0.6295, 0.9641], ["Al", 0.6944, 0.9421, 0.7908], ["O", 0.8805, 0.015, 0.7095], ["O", 0.4125, 0.596, 0.7935], ["O", 0.0066, 0.537, 0.9594], ["O", 0.1644, 0.784, 0.7533], ["Al", 0.921, 0.8786, 0.7975], ["Al", 0.3821, 0.5559, 0.9361], ["O", 0.7845, 0.95, 0.8653], ["O", 0.2988, 0.1746, 0.6574], ["O", 0.8108, 0.619, 0.6553], ["Al", 0.845, 0.995, 0.672], ["Sc", 0.3341, 0.347, 0.6796], ["N", 0.1821, 0.7086, 0.9078], ["Sc", 0.9934, 0.3134, 0.9274], ["O", 0.6341, 0.4849, 0.8114], ["Al", 0.7136, 0.0472, 0.8499], ["O", 0.18, 0.6681, 0.6973], ["Al", 0.9853, 0.3109, 0.6708], ["O", 0.8097, 0.748, 0.7618], ["Al", 0.42, 0.5925, 0.8768], ["Al", 0.7498, 0.3027, 0.8859], ["O", 0.7814, 0.0916, 0.8131], ["Al", 0.8463, 0.612, 0.876], ["Al", 0.5723, 0.4749, 0.7204], ["O", 0.8147, 0.2155, 0.8639], ["O", 0.2934, 0.1321, 0.9606], ["Sc", 0.5786, 0.9729, 0.7399], ["O", 0.5004, 0.5325, 0.959], ["O", 0.2072, 0.1717, 0.9048], ["O", 0.3296, 0.6998, 0.6533], ["O", 0.2914, 0.0167, 0.7969], ["N", 0.9036, 0.5333, 0.7684], ["O", 0.0249, 0.9781, 0.8306], ["O", 0.3808, 0.185, 0.7494], ["Al", 0.1751, 0.6789, 0.9453], ["O", 0.9949, 0.0047, 0.656], ["O", 0.6868, 0.3446, 0.9616], ["Al", 0.1575, 0.9345, 0.824], ["O", 0.5153, 0.3249, 0.6988], ["O", 0.2172, 0.8404, 0.9632], ["O", 0.5364, 0.0037, 0.8453], ["O", 0.5046, 0.0545, 0.9594], ["O", 0.145, 0.5346, 0.7477], ["O", 0.9872, 0.3253, 0.7088], ["Al", 0.0665, 0.6727, 0.7844], ["Al", 0.848, 0.2628, 0.7978], ["N", 0.1754, 0.3825, 0.6604], ["O", 0.8645, 0.4874, 0.71], ["Sc", 0.1542, 0.4442, 0.7852], ["O", 0.6004, 0.1636, 0.904], ["N", 0.9934, 0.4783, 0.6561], ["O", 0.599, 0.1288, 0.7106], ["O", 0.4043, 0.4541, 0.7225], ["O", 0.0056, 0.0058, 0.7662], ["O", 0.1579, 0.3117, 0.9569], ["O", 0.031, 0.7981, 0.8003], ["Sc", 0.3339, 0.861, 0.6801], ["Al", 0.7233, 0.4399, 0.7835], ["O", 0.1936, 0.3043, 0.7657], ["Al", 0.0011, 0.3109, 0.8552], ["Al", 0.9546, 0.4261, 0.7377], ["Al", 0.2407, 0.7015, 0.7332], ["O", 0.0135, 0.6522, 0.864], ["O", 0.415, 0.8207, 0.7229], ["Sc", 0.3771, 0.7125, 0.8214], ["Sc", 0.1901, 0.9783, 0.7539], ["Al", 0.1788, 0.5597, 0.669], ["O", 0.0061, 0.0253, 0.9599], ["Al", 0.672, 0.1938, 0.9419], ["O", 0.7937, 0.5824, 0.9134], ["O", 0.8313, 0.3582, 0.9205], ["O", 0.1901, 0.6457, 0.8027]]}, "structure_after_r2scan": {"lattice_angstrom": [[9.567, 5.524, 0.0], [-9.567, 5.524, 0.0], [0.0, 0.0, 45.533]], "sites_fractional": [["Ga", 0.9969, 0.4931, 0.6153], ["Ga", 0.1653, 0.8326, 0.6176], ["Ga", 0.0001, 0.0004, 0.6157], ["Ga", 0.1664, 0.3378, 0.6185], ["Ga", 0.3343, 0.6691, 0.6144], ["Ga", 0.3266, 0.163, 0.618], ["Ga", 0.4969, 0.4981, 0.6164], ["Ga", 0.6677, 0.8289, 0.6162], ["Ga", 0.4971, 0.9975, 0.6157], ["Ga", 0.6655, 0.3287, 0.6163], ["Ga", 0.8336, 0.6599, 0.6151], ["Ga", 0.8281, 0.1605, 0.6168], ["N", 0.1632, 0.6659, 0.6018], ["N", 0.3314, 0.9996, 0.6025], ["N", 0.1646, 0.1691, 0.6024], ["N", 0.3337, 0.5009, 0.6018], ["N", 0.5043, 0.8341, 0.6022], ["N", 0.4978, 0.3299, 0.6038], ["N", 0.6666, 0.663, 0.6023], ["N", 0.8307, 0.996, 0.6021], ["N", 0.6642, 0.1633, 0.6019], ["N", 0.8304, 0.4941, 0.6013], ["N", 0.998, 0.8308, 0.6028], ["N", 0.996, 0.3256, 0.6017], ["Ga", 0.1657, 0.6669, 0.5593], ["Ga", 0.3328, 0.0003, 0.5596], ["Ga", 0.1667, 0.1679, 0.5598], ["Ga", 0.3328, 0.4994, 0.5593], ["Ga", 0.501, 0.8338, 0.5591], ["Ga", 0.4995, 0.3324, 0.56], ["Ga", 0.6665, 0.6662, 0.5592], ["Ga", 0.8332, 1.0, 0.5593], ["Ga", 0.6669, 0.1665, 0.5592], ["Ga", 0.8331, 0.4989, 0.5588], ["Ga", 0.0003, 0.8332, 0.5595], ["Ga", 0.9999, 0.3319, 0.5594], ["N", 0.0, 0.5, 0.5451], ["N", 0.1667, 0.8333, 0.5451], ["N", 0.0, 0.0, 0.5451], ["N", 0.1667, 0.3333, 0.5451], ["N", 0.3333, 0.6667, 0.5451], ["N", 0.3333, 0.1667, 0.5451], ["N", 0.5, 0.5, 0.5451], ["N", 0.6667, 0.8333, 0.5451], ["N", 0.5, 0.0, 0.5451], ["N", 0.6667, 0.3333, 0.5451], ["N", 0.8333, 0.6667, 0.5451], ["N", 0.8333, 0.1667, 0.5451], ["Ga", 0.0, 0.5, 0.5021], ["Ga", 0.1667, 0.8333, 0.5021], ["Ga", 0.0, 0.0, 0.5021], ["Ga", 0.1667, 0.3333, 0.5021], ["Ga", 0.3333, 0.6667, 0.5021], ["Ga", 0.3333, 0.1667, 0.5021], ["Ga", 0.5, 0.5, 0.5021], ["Ga", 0.6667, 0.8333, 0.5021], ["Ga", 0.5, 0.0, 0.5021], ["Ga", 0.6667, 0.3333, 0.5021], ["Ga", 0.8333, 0.6667, 0.5021], ["Ga", 0.8333, 0.1667, 0.5021], ["N", 0.1667, 0.6667, 0.4881], ["N", 0.3333, 1.0, 0.4881], ["N", 0.1667, 0.1667, 0.4881], ["N", 0.3333, 0.5, 0.4881], ["N", 0.5, 0.8333, 0.4881], ["N", 0.5, 0.3333, 0.4881], ["N", 0.6667, 0.6667, 0.4881], ["N", 0.8333, 1.0, 0.4881], ["N", 0.6667, 0.1667, 0.4881], ["N", 0.8333, 0.5, 0.4881], ["N", 0.0, 0.8333, 0.4881], ["N", 1.0, 0.3333, 0.4881], ["Ga", 0.1667, 0.6667, 0.4451], ["Ga", 0.3333, 1.0, 0.4451], ["Ga", 0.1667, 0.1667, 0.4451], ["Ga", 0.3333, 0.5, 0.4451], ["Ga", 0.5, 0.8333, 0.4451], ["Ga", 0.5, 0.3333, 0.4451], ["Ga", 0.6667, 0.6667, 0.4451], ["Ga", 0.8333, 1.0, 0.4451], ["Ga", 0.6667, 0.1667, 0.4451], ["Ga", 0.8333, 0.5, 0.4451], ["Ga", 0.0, 0.8333, 0.4451], ["Ga", 1.0, 0.3333, 0.4451], ["N", 0.0, 0.5, 0.431], ["N", 0.1667, 0.8333, 0.431], ["N", 0.0, 0.0, 0.431], ["N", 0.1667, 0.3333, 0.431], ["N", 0.3333, 0.6667, 0.431], ["N", 0.3333, 0.1667, 0.431], ["N", 0.5, 0.5, 0.431], ["N", 0.6667, 0.8333, 0.431], ["N", 0.5, 0.0, 0.431], ["N", 0.6667, 0.3333, 0.431], ["N", 0.8333, 0.6667, 0.431], ["N", 0.8333, 0.1667, 0.431], ["Ga", 0.0, 0.5, 0.388], ["Ga", 0.1667, 0.8333, 0.388], ["Ga", 0.0, 0.0, 0.388], ["Ga", 0.1667, 0.3333, 0.388], ["Ga", 0.3333, 0.6667, 0.388], ["Ga", 0.3333, 0.1667, 0.388], ["Ga", 0.5, 0.5, 0.388], ["Ga", 0.6667, 0.8333, 0.388], ["Ga", 0.5, 0.0, 0.388], ["Ga", 0.6667, 0.3333, 0.388], ["Ga", 0.8333, 0.6667, 0.388], ["Ga", 0.8333, 0.1667, 0.388], ["N", 0.1667, 0.6667, 0.374], ["N", 0.3333, 1.0, 0.374], ["N", 0.1667, 0.1667, 0.374], ["N", 0.3333, 0.5, 0.374], ["N", 0.5, 0.8333, 0.374], ["N", 0.5, 0.3333, 0.374], ["N", 0.6667, 0.6667, 0.374], ["N", 0.8333, 1.0, 0.374], ["N", 0.6667, 0.1667, 0.374], ["N", 0.8333, 0.5, 0.374], ["N", 0.0, 0.8333, 0.374], ["N", 1.0, 0.3333, 0.374], ["H", 0.3333, 1.0, 0.3516], ["H", 0.1667, 0.1667, 0.3516], ["H", 0.3333, 0.5, 0.3516], ["H", 0.5, 0.8333, 0.3516], ["H", 0.6667, 0.6667, 0.3516], ["H", 0.6667, 0.1667, 0.3516], ["H", 0.8333, 0.5, 0.3516], ["H", 0.0, 0.8333, 0.3516], ["H", 1.0, 0.3333, 0.3516], ["Ga", 0.0003, 0.5041, 0.0009], ["Ga", 0.172, 0.8363, 0.0025], ["Ga", 0.0027, 0.0033, 0.0005], ["Ga", 0.1656, 0.3331, 0.9981], ["Ga", 0.3336, 0.6646, 0.9994], ["Ga", 0.3324, 0.1682, 0.0013], ["Ga", 0.5018, 0.5045, 0.9989], ["Ga", 0.6758, 0.8376, 0.9971], ["Ga", 0.505, 0.0081, 0.9996], ["Ga", 0.6687, 0.337, 0.0013], ["Ga", 0.8322, 0.6659, 0.002], ["Ga", 0.8317, 0.1701, 0.9981], ["N", 0.17, 0.6676, 0.0147], ["N", 0.3379, 0.0046, 0.0152], ["N", 0.1676, 0.1702, 0.0146], ["N", 0.3324, 0.4988, 0.0134], ["N", 0.5039, 0.836, 0.0107], ["N", 0.5001, 0.3369, 0.0132], ["N", 0.6659, 0.6706, 0.0142], ["N", 0.8354, 0.0033, 0.0137], ["N", 0.6683, 0.17, 0.015], ["N", 0.8354, 0.501, 0.0159], ["N", 0.0028, 0.8357, 0.0136], ["N", 0.0015, 0.3364, 0.0128], ["Ga", 0.1671, 0.6661, 0.0574], ["Ga", 0.3347, 0.0011, 0.0575], ["Ga", 0.1666, 0.1676, 0.0571], ["Ga", 0.3328, 0.4992, 0.0564], ["Ga", 0.5012, 0.8339, 0.0557], ["Ga", 0.5002, 0.3343, 0.0567], ["Ga", 0.6659, 0.6676, 0.0568], ["Ga", 0.833, 0.0004, 0.0564], ["Ga", 0.6674, 0.167, 0.0571], ["Ga", 0.8338, 0.4998, 0.0578], ["Ga", 0.0002, 0.834, 0.057], ["Ga", 0.0001, 0.3332, 0.0562], ["N", 0.0, 0.5, 0.0711], ["N", 0.1667, 0.8333, 0.0711], ["N", 0.0, 0.0, 0.0711], ["N", 0.1667, 0.3333, 0.0711], ["N", 0.3333, 0.6667, 0.0711], ["N", 0.3333, 0.1667, 0.0711], ["N", 0.5, 0.5, 0.0711], ["N", 0.6667, 0.8333, 0.0711], ["N", 0.5, 0.0, 0.0711], ["N", 0.6667, 0.3333, 0.0711], ["N", 0.8333, 0.6667, 0.0711], ["N", 0.8333, 0.1667, 0.0711], ["Ga", 0.0, 0.5, 0.1141], ["Ga", 0.1667, 0.8333, 0.1141], ["Ga", 0.0, 0.0, 0.1141], ["Ga", 0.1667, 0.3333, 0.1141], ["Ga", 0.3333, 0.6667, 0.1141], ["Ga", 0.3333, 0.1667, 0.1141], ["Ga", 0.5, 0.5, 0.1141], ["Ga", 0.6667, 0.8333, 0.1141], ["Ga", 0.5, 0.0, 0.1141], ["Ga", 0.6667, 0.3333, 0.1141], ["Ga", 0.8333, 0.6667, 0.1141], ["Ga", 0.8333, 0.1667, 0.1141], ["N", 0.1667, 0.6667, 0.1281], ["N", 0.3333, 1.0, 0.1281], ["N", 0.1667, 0.1667, 0.1281], ["N", 0.3333, 0.5, 0.1281], ["N", 0.5, 0.8333, 0.1281], ["N", 0.5, 0.3333, 0.1281], ["N", 0.6667, 0.6667, 0.1281], ["N", 0.8333, 1.0, 0.1281], ["N", 0.6667, 0.1667, 0.1281], ["N", 0.8333, 0.5, 0.1281], ["N", 0.0, 0.8333, 0.1281], ["N", 1.0, 0.3333, 0.1281], ["Ga", 0.1667, 0.6667, 0.1711], ["Ga", 0.3333, 1.0, 0.1711], ["Ga", 0.1667, 0.1667, 0.1711], ["Ga", 0.3333, 0.5, 0.1711], ["Ga", 0.5, 0.8333, 0.1711], ["Ga", 0.5, 0.3333, 0.1711], ["Ga", 0.6667, 0.6667, 0.1711], ["Ga", 0.8333, 1.0, 0.1711], ["Ga", 0.6667, 0.1667, 0.1711], ["Ga", 0.8333, 0.5, 0.1711], ["Ga", 0.0, 0.8333, 0.1711], ["Ga", 1.0, 0.3333, 0.1711], ["N", 0.0, 0.5, 0.1852], ["N", 0.1667, 0.8333, 0.1852], ["N", 0.0, 0.0, 0.1852], ["N", 0.1667, 0.3333, 0.1852], ["N", 0.3333, 0.6667, 0.1852], ["N", 0.3333, 0.1667, 0.1852], ["N", 0.5, 0.5, 0.1852], ["N", 0.6667, 0.8333, 0.1852], ["N", 0.5, 0.0, 0.1852], ["N", 0.6667, 0.3333, 0.1852], ["N", 0.8333, 0.6667, 0.1852], ["N", 0.8333, 0.1667, 0.1852], ["Ga", 0.0, 0.5, 0.2282], ["Ga", 0.1667, 0.8333, 0.2282], ["Ga", 0.0, 0.0, 0.2282], ["Ga", 0.1667, 0.3333, 0.2282], ["Ga", 0.3333, 0.6667, 0.2282], ["Ga", 0.3333, 0.1667, 0.2282], ["Ga", 0.5, 0.5, 0.2282], ["Ga", 0.6667, 0.8333, 0.2282], ["Ga", 0.5, 0.0, 0.2282], ["Ga", 0.6667, 0.3333, 0.2282], ["Ga", 0.8333, 0.6667, 0.2282], ["Ga", 0.8333, 0.1667, 0.2282], ["N", 0.1667, 0.6667, 0.2422], ["N", 0.3333, 1.0, 0.2422], ["N", 0.1667, 0.1667, 0.2422], ["N", 0.3333, 0.5, 0.2422], ["N", 0.5, 0.8333, 0.2422], ["N", 0.5, 0.3333, 0.2422], ["N", 0.6667, 0.6667, 0.2422], ["N", 0.8333, 1.0, 0.2422], ["N", 0.6667, 0.1667, 0.2422], ["N", 0.8333, 0.5, 0.2422], ["N", 0.0, 0.8333, 0.2422], ["N", 1.0, 0.3333, 0.2422], ["H", 0.3333, 1.0, 0.2646], ["H", 0.1667, 0.1667, 0.2646], ["H", 0.3333, 0.5, 0.2646], ["H", 0.5, 0.8333, 0.2646], ["H", 0.6667, 0.6667, 0.2646], ["H", 0.6667, 0.1667, 0.2646], ["H", 0.8333, 0.5, 0.2646], ["H", 0.0, 0.8333, 0.2646], ["H", 1.0, 0.3333, 0.2646], ["O", 0.5207, 0.7234, 0.8512], ["Al", 0.4412, 0.1537, 0.7167], ["Al", 0.8374, 0.4797, 0.672], ["O", 0.2897, 0.9893, 0.7093], ["Al", 0.8569, 0.8842, 0.7388], ["Al", 0.3368, 0.0062, 0.9464], ["O", 0.1793, 0.1797, 0.711], ["N", 0.8564, 0.2293, 0.7566], ["O", 0.7119, 0.4138, 0.8662], ["Al", 0.1673, 0.1623, 0.9421], ["Sc", 0.4837, 0.0907, 0.8094], ["O", 0.7235, 0.6545, 0.8632], ["O", 0.006, 0.8749, 0.8939], ["O", 0.6928, 0.3164, 0.6576], ["O", 0.1066, 0.2406, 0.8585], ["O", 0.0249, 0.4114, 0.8829], ["O", 0.5303, 0.9423, 0.7853], ["Sc", 0.8837, 0.647, 0.7348], ["O", 0.2987, 0.6298, 0.9583], ["Al", 0.2544, 0.3155, 0.8818], ["Al", 0.1456, 0.8421, 0.8914], ["O", 0.4219, 0.4283, 0.8648], ["Al", 0.5595, 0.4005, 0.848], ["Al", 0.6519, 0.1493, 0.673], ["O", 0.3023, 0.9874, 0.9097], ["O", 0.6138, 0.4615, 0.7574], ["N", 0.8147, 0.1399, 0.6602], ["Sc", 0.6825, 0.6628, 0.9331], ["Sc", 0.9959, 0.0255, 0.8747], ["O", 0.6725, 0.2598, 0.7972], ["Sc", 0.4304, 0.0619, 0.8751], ["O", 0.7034, 0.8974, 0.7535], ["O", 0.4671, 0.2096, 0.8446], ["N", 0.8145, 0.1586, 0.957], ["Al", 0.8318, 0.4993, 0.943], ["O", 0.6909, 0.6256, 0.7075], ["Al", 0.8542, 0.0239, 0.9444], ["O", 0.2697, 0.4526, 0.9056], ["O", 0.9416, 0.1195, 0.9122], ["O", 0.7253, 0.8497, 0.956], ["Al", 0.6705, 0.6472, 0.6703], ["O", 0.1768, 0.8637, 0.6577], ["Sc", 0.134, 0.9964, 0.6839], ["Sc", 0.9916, 0.1833, 0.7379], ["Al", 0.6982, 0.7806, 0.8485], ["O", 0.2681, 0.6017, 0.8575], ["O", 0.7008, 0.8173, 0.6583], ["Al", 0.1189, 0.5924, 0.876], ["O", 0.5123, 0.6548, 0.9106], ["O", 0.5045, 0.5148, 0.6574], ["N", 0.7261, 0.8066, 0.8089], ["O", 0.2362, 0.9138, 0.8563], ["O", 0.9965, 0.3543, 0.8146], ["O", 0.5036, 0.0064, 0.6566], ["O", 0.9925, 0.8562, 0.7189], ["Sc", 0.5995, 0.6155, 0.7863], ["Al", 0.2865, 0.281, 0.7416], ["O", 0.8034, 0.6274, 0.9636], ["Al", 0.6895, 0.9323, 0.7908], ["O", 0.8616, 0.0016, 0.7102], ["O", 0.4017, 0.5904, 0.7945], ["O", 0.0057, 0.5381, 0.9596], ["O", 0.1304, 0.7604, 0.7522], ["Al", 0.9129, 0.8657, 0.798], ["Al", 0.3752, 0.5486, 0.9361], ["O", 0.7799, 0.9482, 0.8652], ["O", 0.2917, 0.1671, 0.6575], ["O", 0.803, 0.6125, 0.6558], ["Al", 0.8349, 0.9869, 0.6725], ["Sc", 0.3248, 0.338, 0.6801], ["N", 0.1699, 0.7032, 0.9074], ["Sc", 0.9983, 0.3152, 0.9246], ["O", 0.6241, 0.4791, 0.8127], ["Al", 0.7093, 0.0438, 0.8491], ["O", 0.1773, 0.6579, 0.6984], ["Al", 0.9801, 0.3054, 0.6714], ["O", 0.805, 0.7328, 0.7626], ["Al", 0.4129, 0.5915, 0.8765], ["Al", 0.7487, 0.2992, 0.8852], ["O", 0.777, 0.0833, 0.8125], ["Al", 0.8343, 0.5992, 0.8752], ["Al", 0.5606, 0.4646, 0.7218], ["O", 0.8099, 0.2147, 0.8616], ["O", 0.2953, 0.1326, 0.9609], ["Sc", 0.5799, 0.9708, 0.7409], ["O", 0.4976, 0.5295, 0.9587], ["O", 0.2086, 0.1753, 0.9049], ["O", 0.3235, 0.6938, 0.6539], ["O", 0.2783, 0.9965, 0.7967], ["N", 0.8885, 0.5119, 0.7698], ["O", 0.0193, 0.9676, 0.831], ["O", 0.3609, 0.1724, 0.7499], ["Al", 0.1728, 0.6784, 0.9448], ["O", 0.9854, 0.9981, 0.6563], ["O", 0.6898, 0.3435, 0.9613], ["Al", 0.1474, 0.9175, 0.8247], ["O", 0.504, 0.3147, 0.7], ["O", 0.219, 0.8406, 0.9632], ["O", 0.5293, 0.9945, 0.8452], ["O", 0.5071, 0.0551, 0.9595], ["O", 0.1274, 0.5199, 0.7506], ["O", 0.995, 0.3291, 0.709], ["Al", 0.0515, 0.6542, 0.7855], ["Al", 0.8336, 0.2496, 0.7947], ["N", 0.1694, 0.3763, 0.6599], ["O", 0.8544, 0.4773, 0.7105], ["Sc", 0.1844, 0.4608, 0.7872], ["O", 0.6017, 0.1595, 0.9038], ["N", 0.9874, 0.4732, 0.6566], ["O", 0.582, 0.1157, 0.7102], ["O", 0.3909, 0.4421, 0.7232], ["O", 0.9928, 0.9913, 0.7663], ["O", 0.1645, 0.3155, 0.9567], ["O", 0.018, 0.7809, 0.8017], ["Sc", 0.3281, 0.8533, 0.6817], ["Al", 0.7085, 0.4271, 0.7847], ["O", 0.1715, 0.295, 0.7651], ["Al", 0.9954, 0.3079, 0.8516], ["Al", 0.9314, 0.4049, 0.7384], ["Al", 0.2256, 0.688, 0.7349], ["O", 0.9984, 0.6407, 0.8621], ["O", 0.4012, 0.8186, 0.7268], ["Sc", 0.3789, 0.7253, 0.8223], ["Sc", 0.1746, 0.965, 0.754], ["Al", 0.1735, 0.5519, 0.6696], ["O", 0.0089, 0.0302, 0.9599], ["Al", 0.675, 0.1929, 0.9415], ["O", 0.7903, 0.576, 0.9131], ["O", 0.8336, 0.3569, 0.9197], ["O", 0.1921, 0.6513, 0.8029]]}, "definitions": "The barrier for holes is the channel's valence edge less the insulator's, and that for electrons is the insulator's conduction edge less the channel's. By our own rule, the glass's valence edge passes over one filled level for every 20 anions, which in oxides usually puts it 0.2 to 0.7 eV under the highest, and with nitrogen can put it further. Its conduction edge passes over up to as many empty levels that are spread over fewer than ten atoms.", "run_times": ["r²SCAN and HSE06 on the channel's crystal (4 atoms): 11 s on 16 vCPUs (Intel Xeon).", "melt, quench and vibrations of the glass with PET-MAD, 6 runs (119 atoms): 2,479 to 2,746 s each on 4 vCPUs (AMD EPYC).", "r²SCAN relaxation of the glass in the DFT code, 6 runs (119 atoms): 122 to 340 s each on 16 vCPUs (AMD EPYC, Intel Xeon).", "levels of the glass in the DFT code, once with HSE06 and twice with dielectric-dependent PBE0, 6 runs (119 atoms): 233 to 469 s each on 16 vCPUs (AMD EPYC, Intel Xeon).", "melt and quench of the insulator on the channel with PET-MAD, 10 runs (298 atoms): 1,016 to 2,719 s each on 16 vCPUs (AMD EPYC, Intel Xeon).", "r²SCAN relaxation of the stack in the DFT code, 10 runs (388 atoms): 263 to 767 s each on 16 vCPUs (AMD EPYC, Intel Xeon)."]}